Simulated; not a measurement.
{"material": "amorphous SiO₂/largely crystalline HfO₂ with an oxide layer of 50% Ga and 50% In, at 10.9×10¹⁴ cations/cm²", "family": "thinner and thicker dipole layers between amorphous silica and largely crystalline hafnia", "design": {"dopant": "In", "codopant": "Ga", "share": 50, "cations": 12}, "added_cations_1e14_per_cm2": {"Ga": 5.44, "In": 5.44}, "method": "Learned potentials made this structure. NEP89 quenched the two films, and PET-MAD relaxed them, and then, with every mass set to 25 u, melted the middle of the stack at 5000 K, held it at 3200 K for 4.5 ps, cooled it to 1400 K in 9 ps and then to 100 K, and relaxed it. r²SCAN at 500 eV (PAW, Γ point, dipole correction) then relaxed it for up to 12 steps, towards 0.12 eV/Å. Atoms tagged 0 stayed where the potentials put them, and those tagged 2 moved as one body. The undoped stacks' and crystalline oxides' values were calculated beforehand in the DFT code, with the same PAW files. A threshold shift is the vacuum step of a blank, which is the same stack with a layer of HfO₂, less this stack's. The blank's layer has as many cations as this one. What HSE06 adds to the blank is taken from a blank with eight. No cell was tested for whether bonds still join the silica to the hafnia.", "check_against_measurements": "At this dose the method failed its check. With La, Al and Y, mean shifts from the blank were 0.37 V off, where predicting no shift gives 0.29, though the three came out in the measured order. From the stack with no layer, which wasn't the check's zero, they were 0.20 V off. The measured values were interpolated or scaled from other doses, and the other elements and quantities are unchecked at this one. No measured shift was compared for Ga. No measured shift was compared for In.", "limits": "There is no silicon channel, gate metal or fixed charge, and the layer was put at the interface by hand. The potentials have no explicit long-range electrostatics. PET-MAD's energies favour large dipoles more than r²SCAN's do, so it probably exaggerates differences between layers. The slab's free faces can set its gap. The melt's height is fixed by an assumed volume for each oxide, which the added thickness mostly repeats.", "note": "This is one small glass. Its step scatters from glass to glass by 0.6 to 1.2 V, depending on the layer, so only the mean of many is a prediction. A state's shares are as the DFT code divides it among the atoms, and another division would give other shares.", "zero_of_the_shifts": "The blank only adds HfO₂ to HfO₂, which should shift nothing, yet its vacuum step lies 0.41 ± 0.05 V from that of the stack with no layer, for an unknown cause. So the zero of these shifts is unsure by about that much, and those from the blank were mostly more negative than the measured ones. This layer's mean shift is negative from the blank and positive from the stack with no layer, so the calculation doesn't show which way it moves a threshold.", "threshold_shift_of_all_cells_V": {"mean": -0.045, "standard_error": 0.074, "cells": 126, "mean_from_the_stack_with_no_layer": 0.359}, "r2SCAN": {"vacuum_step_hafnia_less_silica_eV": -0.89, "slab_gap_eV": 3.013, "highest_filled_state_shares": {"O": 0.96, "Si": 0.0, "Hf": 0.04, "In": 0.0, "Ga": 0.0}, "lowest_empty_state_shares": {"O": 0.56, "Si": 0.04, "Hf": 0.02, "In": 0.26, "Ga": 0.12}, "threshold_shift_V": -0.674, "largest_force_left_eV_per_angstrom": 0.053, "dopants": {"Ga": {"effective_coordination_number": 4.05, "oxygen_bond_angstrom": 1.856, "share_of_its_oxygens_on_Si": 0.37, "share_of_its_oxygens_on_Hf": 0.37}, "In": {"effective_coordination_number": 4.86, "oxygen_bond_angstrom": 2.125, "share_of_its_oxygens_on_Si": 0.43, "share_of_its_oxygens_on_Hf": 0.54}}, "Si_O_Si_bridges": 40, "oxygens_on_one_Si": 16, "O_O_bonds": 0}, "structure_from_the_learned_potentials": {"cell_angstrom": [10.5, 10.5, 30.0], "elements": "O O O O O O Si O O O O O Si Si O O Si O O Si O O Si Si O O O Si O Si Si O O O O O Si O O O Si O O Si Si Si O Si Si Si Si Si O O Si Si O O O O O Si O O Si O O O O O O O Hf O Hf Hf O Hf Hf Hf O Hf O O O O O O O Hf Hf O Hf Hf O O O O Hf O O O Hf O O O O Hf O O O O O Hf O O O Hf Hf Hf O Hf O O O Hf Hf O O O O O O O O O O Hf Hf O O O Hf O O In O O O Ga In In O In O Ga O In O Ga O O O O O O O Ga O O Ga O In Ga", "tags": "110111010000111101000011111101010110011010100010111110011111100110000001211121212222122121212111212211212112111221112111122221221122122221211122111111111111111111111111111111", "positions_angstrom": [[8.803, 5.264, 14.156], [2.484, 10.098, 12.61], [5.738, 10.232, 6.334], [8.696, 0.994, 17.323], [7.021, 10.222, 15.566], [6.808, 0.638, 10.89], [6.43, 6.566, 7.563], [2.07, 6.629, 12.207], [1.25, 0.537, 7.448], [0.655, 1.933, 5.327], [3.642, 8.702, 6.773], [6.142, 5.999, 9.084], [6.106, 4.892, 11.909], [5.244, 7.034, 10.038], [10.058, 1.328, 9.121], [5.778, 9.72, 12.811], [0.728, 7.141, 7.964], [2.308, 1.888, 9.45], [9.621, 7.134, 5.417], [8.644, 1.46, 8.302], [10.139, 5.967, 7.721], [3.02, 0.403, 5.655], [0.859, 9.823, 16.246], [9.66, 1.501, 12.773], [6.112, 1.902, 14.434], [8.586, 2.283, 11.823], [10.089, 6.088, 11.806], [2.352, 6.213, 13.782], [0.461, 9.756, 5.222], [5.674, 10.021, 11.234], [0.999, 1.764, 8.484], [1.092, 0.538, 17.271], [2.16, 6.698, 7.311], [0.936, 7.087, 9.628], [6.208, 3.365, 11.277], [4.944, 6.432, 6.848], [1.363, 0.512, 5.831], [7.737, 2.424, 9.271], [8.936, 0.519, 13.825], [7.773, 0.113, 8.076], [3.214, 0.504, 9.605], [8.379, 9.39, 5.905], [8.47, 7.688, 13.09], [7.14, 9.61, 6.962], [4.124, 10.233, 6.712], [3.674, 7.267, 7.483], [4.332, 0.35, 10.756], [10.28, 2.947, 6.312], [0.778, 7.067, 11.266], [8.768, 6.166, 12.759], [1.263, 9.994, 11.529], [7.313, 2.191, 10.831], [1.365, 3.325, 16.189], [0.056, 8.493, 7.368], [9.87, 8.713, 5.915], [2.652, 0.263, 14.059], [0.244, 0.708, 11.826], [0.456, 8.61, 11.673], [5.049, 5.98, 11.267], [3.638, 6.898, 14.49], [10.426, 2.682, 13.581], [9.252, 5.818, 6.365], [8.962, 2.128, 6.85], [5.771, 8.525, 10.514], [8.39, 4.739, 15.628], [9.746, 4.379, 5.721], [3.961, 7.389, 9.079], [6.796, 8.162, 7.626], [7.65, 5.815, 6.77], [4.055, 0.388, 8.206], [0.745, 3.134, 7.628], [2.008, 9.987, 10.067], [5.118, 6.704, 23.248], [8.442, 4.174, 20.571], [5.003, 0.506, 18.951], [5.096, 5.786, 19.378], [5.117, 2.82, 24.721], [6.987, 8.281, 20.574], [3.367, 4.116, 24.351], [1.579, 0.415, 19.459], [1.618, 2.821, 24.724], [6.869, 9.367, 24.349], [10.368, 0.337, 22.963], [6.867, 2.866, 22.767], [5.26, 9.509, 20.409], [5.12, 8.072, 24.719], [5.117, 0.012, 24.773], [10.401, 1.838, 19.179], [3.366, 2.865, 22.766], [1.565, 5.716, 19.485], [3.368, 9.367, 24.349], [8.571, 9.519, 20.941], [6.865, 4.116, 24.351], [10.287, 3.186, 20.681], [3.347, 1.712, 19.037], [3.263, 4.412, 18.867], [3.368, 0.338, 22.959], [1.653, 9.496, 20.974], [8.616, 6.702, 23.249], [10.371, 8.117, 22.763], [10.394, 9.776, 19.202], [8.69, 1.733, 21.109], [10.368, 9.364, 24.35], [1.246, 10.446, 14.807], [3.369, 5.589, 22.962], [10.482, 7.089, 18.868], [4.987, 1.738, 21.089], [1.617, 6.702, 23.247], [7.522, 9.277, 18.666], [1.633, 4.24, 20.897], [5.849, 1.81, 17.118], [8.618, 8.071, 24.72], [8.617, 0.013, 24.778], [6.742, 3.004, 20.63], [1.816, 5.9, 17.322], [3.316, 7.034, 19.303], [10.369, 2.864, 22.769], [8.671, 0.423, 19.392], [10.354, 8.352, 20.652], [3.358, 3.046, 20.636], [4.84, 6.48, 17.285], [5.119, 1.453, 23.248], [3.369, 8.116, 22.764], [1.617, 5.262, 24.774], [5.117, 5.262, 24.776], [0.319, 6.936, 16.512], [1.618, 1.452, 23.251], [8.619, 2.822, 24.724], [5.032, 4.296, 20.827], [3.158, 9.685, 18.982], [8.614, 5.262, 24.777], [6.866, 5.588, 22.961], [1.497, 6.959, 21.104], [6.871, 8.117, 22.763], [1.617, 8.071, 24.718], [6.87, 0.34, 22.961], [1.619, 0.012, 24.776], [3.44, 8.486, 20.711], [10.367, 4.116, 24.353], [10.471, 4.452, 18.987], [5.143, 7.033, 21.088], [8.726, 6.987, 21.047], [8.62, 1.454, 23.252], [10.365, 5.589, 22.963], [2.577, 4.552, 13.844], [3.614, 8.144, 17.411], [6.776, 4.749, 15.923], [9.18, 5.683, 16.729], [6.819, 1.374, 19.429], [6.791, 8.913, 17.021], [4.51, 3.201, 14.184], [8.728, 5.729, 19.163], [5.568, 4.8, 13.457], [5.477, 6.324, 15.235], [1.644, 1.706, 21.085], [5.802, 3.621, 17.126], [7.579, 5.527, 11.866], [8.483, 9.116, 14.442], [3.907, 10.26, 14.91], [7.408, 1.535, 16.061], [5.129, 9.565, 17.45], [9.977, 8.906, 16.039], [4.245, 3.984, 16.139], [1.013, 6.526, 14.711], [8.686, 3.149, 15.935], [1.76, 8.53, 16.689], [7.037, 7.689, 15.683], [5.603, 0.122, 14.355], [6.89, 6.751, 19.185], [2.821, 1.924, 13.936], [2.706, 4.312, 17.052], [6.366, 4.182, 18.746], [10.298, 2.321, 17.128], [1.437, 3.187, 14.299]]}, "structure_after_r2SCAN": {"cell_angstrom": [10.5, 10.5, 30.0], "elements": "O O O O O O Si O O O O O Si Si O O Si O O Si O O Si Si O O O Si O Si Si O O O O O Si O O O Si O O Si Si Si O Si Si Si Si Si O O Si Si O O O O O Si O O Si O O O O O O O Hf O Hf Hf O Hf Hf Hf O Hf O O O O O O O Hf Hf O Hf Hf O O O O Hf O O O Hf O O O O Hf O O O O O Hf O O O Hf Hf Hf O Hf O O O Hf Hf O O O O O O O O O O Hf Hf O O O Hf O O In O O O Ga In In O In O Ga O In O Ga O O O O O O O Ga O O Ga O In Ga", "tags": "110111010000111101000011111101010110011010100010111110011111100110000001211121212222122121212111212211212112111221112111122221221122122221211122111111111111111111111111111111", "positions_angstrom": [[8.656, 5.197, 13.922], [2.396, 9.99, 12.448], [5.738, 10.232, 6.334], [8.533, 0.961, 17.048], [6.864, 10.185, 15.365], [6.739, 0.603, 10.793], [6.43, 6.566, 7.563], [2.011, 6.623, 12.06], [1.25, 0.537, 7.448], [0.655, 1.933, 5.327], [3.642, 8.702, 6.773], [6.142, 5.999, 9.084], [6.027, 4.829, 11.764], [5.23, 7.017, 10.018], [10.052, 1.341, 9.116], [5.778, 9.639, 12.745], [0.728, 7.141, 7.964], [2.296, 1.862, 9.465], [9.621, 7.134, 5.417], [8.644, 1.46, 8.302], [10.139, 5.967, 7.721], [3.02, 0.403, 5.655], [0.644, 9.78, 15.963], [9.555, 1.447, 12.635], [5.956, 1.843, 14.182], [8.49, 2.268, 11.716], [10.026, 6.02, 11.662], [2.234, 6.154, 13.614], [0.461, 9.756, 5.222], [5.644, 9.966, 11.175], [0.999, 1.764, 8.484], [0.9, 0.508, 16.969], [2.16, 6.698, 7.311], [0.935, 7.092, 9.584], [6.064, 3.289, 11.161], [4.944, 6.432, 6.848], [1.363, 0.512, 5.831], [7.686, 2.428, 9.204], [8.793, 0.46, 13.648], [7.773, 0.113, 8.076], [3.172, 0.456, 9.579], [8.379, 9.39, 5.905], [8.29, 7.604, 12.82], [7.14, 9.61, 6.962], [4.124, 10.233, 6.712], [3.674, 7.267, 7.483], [4.268, 0.255, 10.744], [10.28, 2.947, 6.312], [0.696, 7.041, 11.186], [8.656, 6.09, 12.536], [1.154, 9.934, 11.397], [7.216, 2.16, 10.739], [1.243, 3.298, 15.941], [0.056, 8.493, 7.368], [9.87, 8.713, 5.915], [2.504, 0.208, 13.873], [0.16, 0.666, 11.701], [0.317, 8.574, 11.582], [4.962, 5.95, 11.205], [3.491, 6.854, 14.345], [10.315, 2.617, 13.452], [9.252, 5.818, 6.365], [8.962, 2.128, 6.85], [5.796, 8.488, 10.462], [8.229, 4.679, 15.385], [9.746, 4.379, 5.721], [3.961, 7.389, 9.079], [6.796, 8.162, 7.626], [7.65, 5.815, 6.77], [4.055, 0.388, 8.206], [0.745, 3.134, 7.628], [1.932, 9.937, 9.949], [4.919, 6.744, 22.926], [8.245, 4.189, 20.255], [4.817, 0.52, 18.626], [4.906, 5.795, 19.091], [4.918, 2.86, 24.4], [6.799, 8.307, 20.267], [3.169, 4.156, 24.03], [1.401, 0.43, 19.147], [1.419, 2.86, 24.402], [6.67, 9.407, 24.027], [10.169, 0.377, 22.641], [6.669, 2.906, 22.445], [5.077, 9.53, 20.093], [4.921, 8.112, 24.397], [4.919, 0.052, 24.452], [10.228, 1.867, 18.857], [3.167, 2.905, 22.445], [1.385, 5.736, 19.191], [3.169, 9.406, 24.027], [8.381, 9.543, 20.658], [6.667, 4.156, 24.03], [10.109, 3.209, 20.368], [3.162, 1.732, 18.714], [3.087, 4.424, 18.586], [3.169, 0.378, 22.638], [1.474, 9.53, 20.657], [8.417, 6.742, 22.928], [10.172, 8.157, 22.441], [10.206, 9.796, 18.905], [8.516, 1.763, 20.792], [10.169, 9.404, 24.028], [1.06, 10.416, 14.537], [3.17, 5.629, 22.64], [10.305, 7.109, 18.536], [4.787, 1.752, 20.763], [1.418, 6.742, 22.925], [7.383, 9.256, 18.396], [1.456, 4.273, 20.598], [5.669, 1.757, 16.833], [8.419, 8.111, 24.398], [8.418, 0.053, 24.456], [6.554, 3.015, 20.318], [1.654, 5.892, 17.034], [3.131, 7.056, 18.99], [10.17, 2.904, 22.448], [8.491, 0.44, 19.107], [10.167, 8.38, 20.34], [3.171, 3.062, 20.327], [4.655, 6.433, 17.017], [4.92, 1.493, 22.927], [3.17, 8.155, 22.443], [1.419, 5.302, 24.453], [4.918, 5.302, 24.454], [0.126, 6.906, 16.254], [1.419, 1.492, 22.929], [8.42, 2.862, 24.402], [4.842, 4.315, 20.542], [2.975, 9.7, 18.653], [8.415, 5.302, 24.456], [6.668, 5.628, 22.64], [1.302, 6.996, 20.784], [6.672, 8.157, 22.442], [1.418, 8.111, 24.396], [6.671, 0.38, 22.639], [1.42, 0.052, 24.455], [3.258, 8.515, 20.389], [10.168, 4.156, 24.031], [10.284, 4.494, 18.717], [4.945, 7.062, 20.773], [8.538, 7.01, 20.72], [8.421, 1.494, 22.93], [10.167, 5.628, 22.642], [2.49, 4.496, 13.59], [3.435, 8.121, 17.079], [6.633, 4.707, 15.717], [9.018, 5.623, 16.474], [6.633, 1.367, 19.139], [6.643, 8.856, 16.78], [4.385, 3.158, 13.934], [8.532, 5.748, 18.863], [5.518, 4.754, 13.314], [5.352, 6.272, 15.018], [1.445, 1.738, 20.765], [5.629, 3.569, 16.867], [7.513, 5.405, 11.616], [8.229, 9.056, 14.152], [3.724, 10.181, 14.762], [7.262, 1.499, 15.795], [4.979, 9.5, 17.185], [9.778, 8.855, 15.736], [4.093, 3.937, 15.876], [0.854, 6.422, 14.472], [8.516, 3.088, 15.647], [1.56, 8.499, 16.402], [6.891, 7.651, 15.421], [5.413, 0.076, 14.24], [6.692, 6.761, 18.871], [2.706, 1.853, 13.705], [2.562, 4.314, 16.783], [6.171, 4.159, 18.471], [10.14, 2.282, 16.804], [1.353, 3.141, 14.077]]}, "run_times": ["melt and quench of 2 cells with the learned potential PET-MAD, 64 runs (174 atoms): 2,272 to 5,808 s each on 4 vCPUs (AMD EPYC, Intel Xeon).", "r²SCAN relaxation, 127 runs (174 atoms): 98 to 1,355 s each on 16 vCPUs (AMD EPYC, Intel Xeon).", "HSE06 single point, 4 runs (174 atoms): 565 to 763 s each on 16 vCPUs (AMD EPYC)."]}